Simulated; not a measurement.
{"formula": "Li2O", "space_group": "Fm-3m", "property": "a first look at the mean thermal expansion and, from orthorhombic up, each axis's", "method": {"name": "quasi-harmonic phonons in a learned potential, starting from the crystal as relaxed in r²SCAN", "program": "the learned potential PET-MAD", "settings": {"potential": "PET-MAD"}, "run_in": "PET-MAD", "by_quantity": ["bulk modulus: PET-MAD, Reuss's bound at 300 K, on a structure that the potential relaxed and DFT didn't", "Grüneisen parameter, linear thermal expansion: PET-MAD, quasi-harmonic to first order, on a structure that the potential relaxed and DFT didn't, at 300 K", "heat capacity: PET-MAD, quasi-harmonic to first order, at constant pressure, on a structure that the potential relaxed and DFT didn't, at 300 K", "mean linear thermal expansion: PET-MAD, quasi-harmonic to first order, on a structure that the potential relaxed and DFT didn't"], "in_general": "The potential, not DFT, relaxes the crystal, whose phonons are calculated with it pulled and pushed. Grüneisen's relation gives the expansion, at the volume of 0 K. A potential's phonons can change erratically with strain. Which axis expands most is often wrong. The potential gives the forces and stresses. Our own scripts relax the crystal and take its compliance and force constants by finite differences, phonopy interpolates those, and the scripts sum over the modes.", "caveats": ["This first-order formula was chosen here over the full quasi-harmonic one because it matched measured expansions better, and this crystal may have been among those compared."]}, "structure": {"cell": {"a": 4.573}, "sites": [["Li", "8c", 0.25, 0.25, 0.25], ["O", "4a", 0, 0, 0]], "relaxed_in": "r²SCAN", "starting_structure": "a measured one from the Crystallography Open Database"}, "values": {"mean_linear_thermal_expansion_at_300_K_by_a_learned_potential_in_10⁻⁶/K": 16.4, "mean_linear_thermal_expansion_from_300_to_1000_K_by_a_learned_potential_in_10⁻⁶/K": 21.1, "mean_Grüneisen_parameter_at_300_K_by_a_learned_potential": 1.25, "thermal_pressure_coefficient_at_300_K_by_a_learned_potential_in_MPa/K": 4.29, "Reuss_bulk_modulus_at_300_K_by_a_learned_potential_in_GPa": "86.0 (and 90.0 at 0 K without vibrations)", "heat_capacity_at_constant_pressure_at_300_K_by_a_learned_potential_in_J/(K·mol_of_atoms)": 17.2, "thermal_expansion_along_a_at_300_K_by_a_learned_potential_in_10⁻⁶/K": 16.4, "thermal_expansion_along_b_at_300_K_by_a_learned_potential_in_10⁻⁶/K": 16.4, "thermal_expansion_along_c_at_300_K_by_a_learned_potential_in_10⁻⁶/K": 16.4}, "notes_on_the_results": {"notes": ["Thermal expansion, quasi-harmonic to first order, in the learned potential PET-MAD, which learned r²SCAN. The potential itself relaxed the crystal, to 7.97 Å³ per atom, and every value here is for that structure, which DFT didn't relax. The phonons are on a dense mesh, with the crystal pulled and pushed a little. It leaves out electrons, spins, defects, melting and other changes of phase, and any anharmonicity beyond the modes' shift with strain.", "At 300 K the mean linear coefficient is 16.4 × 10⁻⁶/K. The mean coefficient is 3.0 at 100 K, 11.4 at 200 K, 19.1 at 400 K, 20.5 at 500 K, 21.9 at 700 K and 22.7 at 1000 K, and averages 21.1 from 300 to 1000 K. The modes and the stiffness are kept as at 0 K, so a real crystal's coefficient usually rises further when hot.", "At 300 K the coefficient is the mean Grüneisen parameter, 1.25, times the heat capacity, 3.44 J/(K cm³), over three times the bulk modulus, 86.9 GPa by Reuss's bound, all at the volume that zero-point motion gives at 0 K. The first two multiply to the thermal pressure coefficient, by which the pressure rises at fixed volume: 4.29 MPa/K.", "The lowest third of the modes, at 301 cm⁻¹ on average and with 56% of their kinetic energy on Li, have a Grüneisen parameter of 1.31, and add 7.1 × 10⁻⁶/K to the mean coefficient. For the middle third (449 cm⁻¹, 51% on Li) those are 1.38 and 6.2, and for the highest (622 cm⁻¹, 93% on Li) 0.96 and 3.1.", "Zero-point motion changes the static crystal's volume by +2.23%, and warming to 300 K by a further +0.67%. That takes the bulk modulus from the static crystal's 90.0 GPa to 86.0. The heat capacity at 300 K is 16.9 J/(K·mol of atoms) at constant volume, and 17.2 at constant pressure."]}, "run_times": {"this_calculation": ["The learned potential PET-MAD, relaxation (3 atoms): 10 s on 4 vCPUs (AMD EPYC).", "The learned potential PET-MAD, relaxation, and quasi-harmonic phonons in supercells (3-atom unit cell): 59 s on 4 vCPUs (AMD EPYC).", "Together these used 4.6 vCPU-minutes."]}}